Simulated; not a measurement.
{"formula": "La2TiPt4Ga3", "space_group": "P-4m2", "property": "plasma frequency and Fermi velocity", "method": {"name": "r²SCAN", "program": "The DFT code and BoltzTraP2 26.3.1", "known_error": "In our tests on 28 metals, its plasma frequencies missed the measured ones by 13% in the median and were mostly too high, most of all in the magnets Fe and FeSn, at 1.7 and 2.6 times the measured."}, "notes": ["BoltzTraP2 interpolated the bands from 891 irreducible k-points. The sums over the Fermi surface are at 300 K, without spin–orbit coupling. The plasma frequency is Drude's, unscreened. All electrons are taken to have one mean free path λ, which isn't calculated. Correlations that make electrons heavier are left out.", "These are the figures of the magnetic order that is given, and can change much with that order.", "The remaining notes are on the crystal's structure and ground state.", "r²SCAN can give a metal moments that are too large, or that the real one lacks, and can choose the wrong order."], "caution": "The crystal's structure or ground state is in some doubt; see the notes after the results.", "values": {"plasma_frequency_eV": 3.06, "rms_fermi_velocity_1e5_m_per_s": 3.33, "resistivity_times_mean_free_path_1e-16_ohm_m2": 18.7, "lowest_plasma_frequency_eV": 1.26, "highest_plasma_frequency_eV": 3.64, "resistivity_times_mean_free_path_along_best_axis_1e-16_ohm_m2": 13.2, "resistivity_times_mean_free_path_along_worst_axis_1e-16_ohm_m2": 119}, "structure": {"cell": {"a": 4.305, "c": 10.611}, "sites": [["La", "2g", 0, 0.5, 0.2545], ["Ti", "1a", 0, 0, 0], ["Pt", "1c", 0.5, 0.5, 0.5], ["Pt", "1d", 0, 0, 0.5], ["Pt", "2g", 0, 0.5, 0.8633], ["Ga", "1b", 0.5, 0.5, 0], ["Ga", "2g", 0, 0.5, 0.6266]], "relaxed_in": "r²SCAN", "starting_structure": "a calculated one from the Alexandria database"}, "ground_state": {"method": "r²SCAN", "program": "dft", "energy_above_hull_meV_per_atom": 33, "magnetic_order": "antiferromagnetic", "kind_of_order_is_decided_in_this_method": false}, "notes_on_the_results": {"notes": ["The plasma frequency is 3.64 eV in the ab plane and 1.26 along c, with a root mean square of 3.06. On their own k-mesh, these sums have 0.64 states per eV and atom at the Fermi level.", "The resistivity times λ is 13.2 × 10⁻¹⁶ Ω m² in the ab plane and 119 along c, with a harmonic mean of 18.7.", "The remaining notes are on the crystal's structure and ground state.", "The magnetic order is undecided, since the lowest states are too close to rank with confidence."]}, "run_times": {"this_property": ["r²SCAN single point with band energies, 12 runs (20 atoms, 256 k-points, spin-polarised): from 69 s (bands at 40 k-points) to 6.3 min (bands at 320 k-points) on 16 vCPUs (AMD EPYC), summing to 43 min.", "BoltzTraP2, band interpolation and Boltzmann transport, 5 runs (20 atoms, 30 bands): from 5 s (40 irreducible k-points) to 12 s (891 irreducible k-points) on 4 vCPUs (AMD EPYC), summing to 34 s.", "Together these used 11 vCPU-hours."]}}